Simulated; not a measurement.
{"formula": "Pd2Pt4Cu3", "space_group": "P3m1", "property": "plasma frequency and Fermi velocity", "method": {"name": "r²SCAN", "program": "The DFT code and BoltzTraP2 26.3.1", "known_error": "In our tests on 28 metals, its plasma frequencies missed the measured ones by 13% in the median and were mostly too high, most of all in the magnets Fe and FeSn, at 1.7 and 2.6 times the measured."}, "notes": ["BoltzTraP2 interpolated the bands from 1444 irreducible k-points. The sums over the Fermi surface are at 300 K, without spin–orbit coupling. The plasma frequency is Drude's, unscreened. All electrons are taken to have one mean free path λ, which isn't calculated. Correlations that make electrons heavier are left out."], "structure": {"cell": {"a": 2.705, "c": 20.297}, "sites": [["Pd", "1a", 0, 0, 0], ["Pd", "1a", 0, 0, 0.2071], ["Pt", "1a", 0, 0, 0.3394], ["Pt", "1a", 0, 0, 0.5491], ["Pt", "1b", "1/3", "2/3", 0.6708], ["Pt", "1b", "1/3", "2/3", 0.8812], ["Cu", "1a", 0, 0, 0.776], ["Cu", "1b", "1/3", "2/3", 0.1036], ["Cu", "1b", "1/3", "2/3", 0.4441]], "relaxed_in": "r²SCAN", "starting_structure": "a calculated one from the Alexandria database"}, "values": {"plasma_frequency_eV": 6.76, "rms_fermi_velocity_1e5_m_per_s": 5.45, "resistivity_times_mean_free_path_1e-16_ohm_m2": 6.84, "lowest_plasma_frequency_eV": 3.97, "highest_plasma_frequency_eV": 7.78, "resistivity_times_mean_free_path_along_best_axis_1e-16_ohm_m2": 5.39, "resistivity_times_mean_free_path_along_worst_axis_1e-16_ohm_m2": 14.7}, "ground_state": {"method": "r²SCAN", "program": "dft", "energy_above_hull_meV_per_atom": 76, "magnetic_order": "none"}, "notes_on_the_results": {"notes": ["The plasma frequency is 7.78 eV in the ab plane and 3.97 along c, with a root mean square of 6.76. On their own k-mesh, these sums have 0.84 states per eV and atom at the Fermi level.", "The resistivity times λ is 5.39 × 10⁻¹⁶ Ω m² in the ab plane and 14.7 along c, with a harmonic mean of 6.84."]}, "run_times": {"this_property": ["r²SCAN single point with band energies (9 atoms, 441 k-points, bands at 90 k-points): 53 s on 4 vCPUs (Intel Xeon).", "r²SCAN single point with band energies, 7 runs (9 atoms, 441 k-points): from 14 s (bands at 320 k-points) to 25 s (bands at 722 k-points) on 16 vCPUs, summing to 2.2 min.", "BoltzTraP2, band interpolation and Boltzmann transport, 4 runs (9 atoms, 17 bands): from 19 s (90 irreducible k-points) to 28 s (1,444 irreducible k-points) on 4 vCPUs (AMD EPYC), summing to 89 s.", "Together these used 45 vCPU-minutes."]}}